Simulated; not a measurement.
{"formula": "Ca7Mg", "space_group": "Fm-3m", "property": "Bader charges", "method": {"name": "r²SCAN, with Bader's analysis of the density", "program": "our DFT code", "known_error": "In our tests on over 100 crystals, our DFT code's and VASP's mean charges of an element differed by 0.01 e in the median, and by about 0.3 e at most, in perchlorates, where our DFT code's match a calculation with all the electrons."}, "notes": ["A Bader charge is not an oxidation state: in a salt it's usually smaller, and in an alloy it also counts how the atoms share the space.", "Our own script averages the atoms' charges, and gives any maximum of the density on a bond between two like atoms of a non-metal or metalloid to those atoms.", "Electrons between the atoms, as in an electride, count as an atom's unless the density has a maximum there."], "caution": "Some of these results are doubtful; see the notes after them.", "structure": {"cell": {"a": 10.879}, "sites": [["Ca", "4a", 0, 0, 0], ["Ca", "24d", 0, 0.25, 0.25], ["Mg", "4b", 0.5, 0.5, 0.5]], "relaxed_in": "r²SCAN", "starting_structure": "a calculated one from the Alexandria database"}, "values": {"mean_charges_e": {"Ca": null, "Mg": -1.72}, "mean_basin_volumes_Å3": {"Ca": 28.1, "Mg": 64.2}, "electrons_outside_the_atoms_per_formula_unit": null}, "ground_state": {"method": "r²SCAN", "program": "our DFT code", "energy_above_hull_meV_per_atom": 47, "magnetic_order": "none"}, "notes_on_the_results": {"notes": ["The density has maxima away from the nuclei, whose 3.47 electrons per formula unit belong to no atom.", "Some are so faint that a small change of the density could remove them. Ca has +0.74 e with them and about +0.25 without, so its charge is not settled.", "The basins leave out 19% of the cell, where the density is under 0.001 electrons per bohr³ or belongs to no atom.", "The remaining notes are on the crystal's structure and ground state.", "Another structure of this formula, one from Alexandria in space group I4/mmm, lies 20 meV per atom below the crystal."]}, "run_times": {"this_property": ["Our DFT code, r²SCAN single point with Bader charges (8 atoms, 7×7×7 k-mesh): 20 s on 4 vCPUs (AMD EPYC)."]}}